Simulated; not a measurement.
{"formula": "LaNiAuSn2", "space_group": "P4/nmm", "property": "relaxed structure and formation energy", "method": {"name": "r²SCAN", "program": "dft", "known_error": "On alloys and other crystals with few anions or none in our tests, it missed measured formation enthalpies by 0.05 eV per atom and volumes by 1.5% on average. Its competing phases and elements may have used any of our builds. Put on one zero, their energies agreed within 0.13 meV per atom in nine of ten, but about one magnetic run in fifty ended in another state."}, "notes": ["A learned potential took the relaxation's first steps, and DFT finished it. No distortion of lower symmetry was looked for, except any that an order of spins or orbitals brings, so the crystal may be unstable against one.", "The values with spin–orbit coupling rest on a further run, with no atom moved. All the others leave it out.", "The hull is built from a list of measured and predicted phases of these elements, in the same method. Most of those were relaxed by a learned potential and then loosely by DFT, which in a few left the potential's cell as it was.", "In our tests the cohesive energies of 22 transition metals missed by 0.4 eV per atom on average, and a compound carries its elements' errors in proportion.", "The states at the Fermi level are averaged over about 0.1 eV.", "A label such as Sn1 counts that element's sites, in the structure's order.", "The formation energy is relative to double hcp La, ferromagnetic fcc Ni, fcc Au and grey Sn.", "Our list of phases has no other structure of this formula, so none was compared.", "r²SCAN puts grey tin, the reference for Sn, about 0.1 eV per atom too far below white tin, the metal (against the real difference in Mehl et al., arXiv:2010.07168). So a metal's formation energy can be about 0.1 eV too high for each Sn atom, as our fit to measured intermetallics also finds, with a wide scatter. That changes its energy above the hull only where elemental Sn is a competing phase."], "structure": {"origin_choice": 2, "cell": {"a": 4.585, "c": 10.452}, "sites": [["La", "2c", 0.25, 0.25, 0.2518], ["Ni", "2c", 0.25, 0.25, 0.6109], ["Au", "2a", 0.75, 0.25, 0], ["Sn", "2b", 0.75, 0.25, 0.5], ["Sn", "2c", 0.25, 0.25, 0.8479]], "relaxed_in": "r²SCAN", "before_relaxation": {"source": "a calculated one from the Open Quantum Materials Database", "space_group": "P4/nmm", "origin_choice": 2, "cell": {"a": 4.607, "c": 10.557}, "sites": [["La", "2c", 0.25, 0.25, 0.2531], ["Ni", "2c", 0.25, 0.25, 0.6117], ["Au", "2a", 0.75, 0.25, 0], ["Sn", "2b", 0.75, 0.25, 0.5], ["Sn", "2c", 0.25, 0.25, 0.8472]]}}, "values": {"formation_energy_eV_per_atom": -0.671, "energy_above_hull_meV_per_atom": 0, "cohesive_energy_eV_per_atom": 4.38, "band_gap_eV": 0.0, "states_at_fermi_level_per_eV_per_atom": 0.36, "unenhanced_sommerfeld_coefficient_mJ_per_K2_per_mol_of_atoms": 0.86, "density_g_per_cm3": 9.55, "volume_Å3_per_atom": 21.98, "magnetic_order": "none", "formation_energy_with_spin_orbit_eV_per_atom": -0.675, "band_gap_with_spin_orbit_eV": 0.0, "states_at_fermi_level_with_spin_orbit_per_eV_per_atom": 0.37, "dimensions_of_bonding": 3, "is_polar": false, "nearest_neighbours_Å": {"Ni–Sn": 2.48, "Au–Sn": 2.79, "La–Sn": 3.41}, "neighbours": {"La": "8 Sn (4 at 3.41 and 4 at 3.46 Å), 4 Au at 3.49 Å and 4 Ni at 3.55 Å", "Ni": "5 Sn (1 at 2.48 and 4 at 2.57 Å) and 4 La at 3.55 Å", "Au": "4 Sn at 2.79 Å, 4 Au at 3.24 Å and 4 La at 3.49 Å", "Sn1": "4 Ni at 2.57 Å, 4 Sn at 3.24 Å and 4 La at 3.46 Å", "Sn2": "1 Ni at 2.48 Å, 4 Au at 2.79 Å and 4 La at 3.41 Å"}, "shortest_distances_of_other_pairs_Å": {"Ni–Ni": 3.99}, "lowest_mixture_of_other_formulas": [{"formula": "LaAuSn", "space_group": "P6_3mc", "share_of_atoms": 0.508, "formation_energy_eV_per_atom": -0.956, "structure_is_from": "the Materials Project"}, {"formula": "Ni6Sn5", "space_group": "C2/c", "share_of_atoms": 0.339, "formation_energy_eV_per_atom": -0.226, "structure_is_from": "our own calculations"}, {"formula": "LaAu2Sn2", "space_group": "P2_1/m", "share_of_atoms": 0.077, "formation_energy_eV_per_atom": -0.669, "structure_is_from": "our own calculations"}, {"formula": "LaNiSn3", "space_group": "Cmmm", "share_of_atoms": 0.077, "formation_energy_eV_per_atom": -0.586, "structure_is_from": "OQMD"}], "energy_above_that_mixture_meV_per_atom": -12}, "notes_on_the_results": {"notes": ["The relaxed crystal is itself among the listed phases, one from OQMD.", "No lower state came from starting with parallel or opposed spins."]}, "run_times": {"relaxation_and_ground_state": ["The learned potential PET-OMat, first guess at the structure, which DFT may not use (10 atoms): 8 s on 4 vCPUs (AMD EPYC).", "r²SCAN single point, 9 runs: from 11 s (10 atoms, 144 k-points, light settings) to 41 s (20 atoms, 72 k-points, spin-polarised, light settings) on 4 vCPUs (AMD EPYC), summing to 3.4 min.", "r²SCAN single point, 2 runs (20 atoms, 72 k-points, spin-polarised, light settings): 20 to 24 s each on 16 vCPUs (AMD EPYC).", "r²SCAN relaxation (10 atoms, 192 k-points, 4 steps): 9 s on 16 vCPUs (AMD EPYC).", "r²SCAN single point with band energies (10 atoms, 196 k-points, bands at 121 k-points): 15 s on 16 vCPUs (AMD EPYC).", "r²SCAN single point with density of states (10 atoms, 147 k-points, 1,176-point k-mesh for the density of states): 11 s on 16 vCPUs (AMD EPYC).", "r²SCAN+SOC single point with density of states (10 atoms, 147 k-points, 1,176-point k-mesh for the density of states): 41 s on 16 vCPUs (AMD EPYC).", "Together these used 46 vCPU-minutes."]}}